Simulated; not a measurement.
{"property": "formation energy and charge levels of a defect in a 2D semiconductor or insulator", "host": "monolayer MoSi₂N₄ (MoSi₂N₄ type (α₁))", "formula": "MoSi2N4", "defect": "Ge on a site of Si", "symbol": "Ge_Si", "series": ["Atoms on a site of Si, in monolayer MoSi₂N₄, with what is put in changing", "Monolayers with Ge on the site of a cation, with the host changing"], "method": "Plane-wave PAW DFT in our DFT code, on a free-standing monolayer that repeats only in its plane, with no symmetry and no vibrations. r²SCAN+rVV10 made 67 rough relaxations in a cell of 112 sites at one k-point, from different sites, remade bonds, random moves and net spins, and from the lowest neutral shapes among 120 relaxations in a learned potential. The search had no starts from the learned potential PET-MAD. In 3,051 other cases its starts gave a neutral form over 0.1 eV (4% of a typical gap) below the other first starts' in 1.0%, and such a form of another defect in 2.4%. That test covered only neutral states. r²SCAN+rVV10 relaxed the lowest few at each charge in the main cell of 252 sites at Γ, and HSE06, which has no dispersion here, relaxed the lowest few of those, and each charge's shape at the next. r²SCAN+rVV10 also tried HSE06's lowest. rev-vdW-DF2 relaxed only r²SCAN+rVV10's lowest, or failing that HSE06's. Each of these three functionals has its own lattice, which is held. Forces were brought under 0.025 eV/Å. The charges from −2 to +2 were tried. The screened hybrid is a single point on HSE06's structure. It is r²SCAN with a share of exact exchange that follows the sheet's calculated screening, from 10% at short range to 100% at long range. Spin–orbit coupling is only in the values that name it, which are single points with any moment along the normal. Each listed charge's lowest state in the main cell was tested by our DFT code's search for lower electronic states. A charged cell is corrected to a lone defect by our own form of the dielectric-slab correction (after Komsa and others, Phys. Rev. X 4, 031044), with r²SCAN+rVV10's static polarisabilities and the far atoms' potentials.", "lab_check_and_known_error": "This kind missed its lab check for levels, sites and ionisation energies, and passed it for the type of doping. The levels were measured by tunnelling in Mo and W dichalcogenides on substrates, while these sheets are free, and are themselves uncertain by 0.1 to 0.35 eV. With spin–orbit shifts added, HSE06's one-electron levels missed 21 measured depths by 0.30 eV on average (14% of the gap, against a mark of 10%), mostly by being shallower, and ordered 87% of clearly different pairs rightly. Its charge transition levels missed 12 by 0.29 eV (15%), the screened hybrid's by 0.27 (14%), and both ordered only 55% rightly. HSE06 had the measured type of doping in 24 of 26 cases, and the site, shape or spin in 10 of 14, some of them measured on thicker crystals, and two hosts' ionisation energies missed by 3% on average. Before doubtful measurements were set aside those were 25 of 29, 10 of 15 and, for three hosts, 6%. No formation energy was checked against a measurement. In r²SCAN+rVV10, and mostly in Mo and W dichalcogenides, a cell about twice as large moved formation energies and levels by 0.02 eV on average (under 1% of the mean energy or gap), though a shallow carrier's can move by 0.2. In that functional VASP repeated 49 formation energies to 0.02 eV on average (0.7% of their mean size), and 99 levels to under 0.01 eV (0.3% of the gap). In 59 cases from across this kind, a search with three times the starts found an HSE06 state that was over 0.1 eV lower (4% of a typical gap) at 10 of 195 charges, by up to 0.85 eV, though at none in a Mo or W dichalcogenide.", "definitions": "A defect counts as named while its guests stay near their sites and no other atom leaves its own by most of a bond. Other defects of the same atoms, such as swaps, weren't searched in full. Charge transition levels are thermodynamic, between the lowest shapes and spins found at each charge, and include the weakly screened energy of charging a sheet in vacuum. Of the band gaps, only the screened hybrid's and G₀W₀'s have that energy too, so a level just beyond another method's edge (a negative depth) can be inside a free sheet's gap. The screened hybrid's depths can be a few tenths of an eV too large, as its gap is mostly wider than G₀W₀'s and lacks spin–orbit coupling. A substrate or a dielectric would narrow the gap, and make donors and acceptors shallower. A carrier spreads over the cell if its mean weight on the outer half of the atoms is over 60% of that on all. A charge that is only such a carrier isn't counted, and a method that doesn't hold a charge has no value for its levels. A defect that is positive at mid-gap acts as a donor, and one that is negative as an acceptor, while a neutral one may still be a deep trap. There two charges are given where a level lies within 0.1 eV, and a neutral defect's spread carrier counts as given up. The screening length is 2π times the in-plane polarisability. One-electron levels are Kohn–Sham eigenvalues above that method's valence band, aligned by the far atoms with no charge correction. They're among the ten bands on either side of the last filled one, less those that spread over the cell. Without spin or spin–orbit coupling each holds two electrons. HSE06's solid reservoirs have r²SCAN+rVV10's cells, which are scaled to its own minimum unless they hold layers, chains or molecules. In a limit that is rich in one of the host's elements, the monolayer sets the other's, and no further compound is considered. A method in which the monolayer is unstable against its elements has no such limits. Heights count from the bent sheet, and nearest atoms are in Å from the defect's middle, with z along the normal. Moments are Hirshfeld's. A small v is a vacancy.", "notes": ["Ge_Si(-2) fits the model of its charge poorly, so its correction is less sure.", "At the charge +2, r²SCAN+rVV10 didn't hold a further hole at the defect.", "In r²SCAN+rVV10 the level to the charge +1 lies well inside the valence band, and isn't listed.", "In HSE06 the level to the charge -1 lies well inside the conduction band, and isn't listed.", "In the screened hybrid the charge -2 is stable over less than 0.15 eV, which is within the method's error."], "host_values": {"lattice_constants_Å": {"HSE06": [2.883], "r²SCAN+rVV10": [2.89], "rev-vdW-DF2": [2.903]}, "bonds_in_HSE06_Å": {"Si–N": [1.73, 1.74], "Mo–N": [2.07]}, "band_gap_eV": {"HSE06": 2.28, "screened hybrid": 2.85, "r²SCAN+rVV10": 1.9, "rev-vdW-DF2": 1.77, "r²SCAN+rVV10 with spin–orbit coupling": 1.9, "G₀W₀ from r²SCAN, on HSE06's structure": 2.65}, "valence_band_from_the_vacuum_eV": {"HSE06": -5.79, "screened hybrid": -6.03, "r²SCAN+rVV10": -5.47, "rev-vdW-DF2": -5.58, "r²SCAN+rVV10 with spin–orbit coupling": -5.47}, "static_screening_length_in_r²SCAN+rVV10_Å": 49.4, "formation_energy_eV_per_formula_unit": {"HSE06": -7.01, "r²SCAN+rVV10": -7.9, "rev-vdW-DF2": -7.17}}, "formation_energy_when_neutral_eV": {"from diamond-structure Ge and diamond-structure Si": {"HSE06": 2.59, "r²SCAN+rVV10": 2.62, "rev-vdW-DF2": 2.58}}, "charge_with_the_Fermi_level_at_mid_gap": {"HSE06": "0", "screened hybrid": "0", "r²SCAN+rVV10": "0", "rev-vdW-DF2": "0"}, "charges_stable_within_the_gap": {"HSE06": [0], "screened hybrid": [0, -2]}, "charge_transition_levels": [{"transition": "(0/-2)", "caution": "Some of these results are doubtful; see the notes after them.", "from_the_vacuum_eV": {"HSE06": -3.26, "screened hybrid": -3.29, "r²SCAN+rVV10": -3.33, "rev-vdW-DF2": -3.71, "r²SCAN+rVV10 with spin–orbit coupling": -3.33}, "above_the_valence_band_eV": {"HSE06": 2.53, "screened hybrid": 2.74, "r²SCAN+rVV10": 2.14, "rev-vdW-DF2": 1.87, "r²SCAN+rVV10 with spin–orbit coupling": 2.15}, "below_the_conduction_band_eV": {"HSE06": -0.25, "screened hybrid": 0.11, "r²SCAN+rVV10": -0.24, "rev-vdW-DF2": -0.11, "r²SCAN+rVV10 with spin–orbit coupling": -0.24}, "notes_on_the_results": {"caution": ["In the screened hybrid the two carriers come together (negative U), as no stable state was found at the charge -1."]}}], "agreement_of_the_methods": "HSE06, r²SCAN+rVV10 and rev-vdW-DF2 agree on the sign of the formation energy from the elements, and span 0.04 eV, or 2% of the largest. HSE06, screened hybrid, r²SCAN+rVV10 and rev-vdW-DF2 agree on its charge at mid-gap. From the vacuum, the 4 functionals' (0/-2) levels span 0.45 eV, or 20% of HSE06's gap.", "states": [{"charge": 0, "method": "HSE06", "net_spin_μB": 0, "structure": "One Ge lies 0.06 Å outwards from a site of Si, with 4 N at 1.83 Å.", "Bader_charges_e": ["Ge +2.20"], "one_electron_levels_in_the_gap_eV": {"HSE06": [], "r²SCAN+rVV10 with spin–orbit coupling": []}, "nearest_atoms": ["Ge 0.00 0.00 3.04", "N 0.00 0.00 1.20", "N 1.52 -0.88 3.53", "N 0.00 1.76 3.53", "N -1.52 -0.88 3.53", "Si -1.45 2.52 2.98", "Si 1.46 -2.52 2.98", "Si 2.91 0.00 2.98", "Si 1.45 2.52 2.98", "Si -2.91 0.00 2.98", "Si -1.46 -2.52 2.98"], "next_states_found": [{"higher_by_eV": {"HSE06": 2.72}, "net_spin_μB": 0, "structure": "One Ge lies 1.62 Å outwards from a site of Si, with 3 N at 2.01 Å. From it, that site's other neighbours are 1 N at 3.51 Å."}]}, {"charge": -2, "method": "HSE06", "net_spin_μB": 0, "structure": "One Ge lies 1.61 Å outwards from a site of Si, with 3 N at 2.01 Å. From it, that site's other neighbours are 1 N at 3.44 Å.", "Bader_charges_e": ["Ge +1.20"], "one_electron_levels_in_the_gap_eV": {"HSE06": ["0.53: filled, 49% on N, 45% on Mo"], "r²SCAN+rVV10 with spin–orbit coupling": ["0.53 (×2): filled"]}, "charge_correction_eV": 4.58, "nearest_atoms": ["Ge 0.00 0.00 4.59", "N 0.00 0.00 1.15", "N 0.00 1.75 3.61", "N 1.52 -0.88 3.61", "N -1.52 -0.88 3.61", "Si -1.40 2.46 2.99", "Si 1.43 -2.45 2.99", "Si 2.84 -0.02 2.99", "Si 1.40 2.46 2.99", "Si -2.84 -0.02 2.99", "Si -1.43 -2.45 2.99"]}], "lowest_neutral_shapes_of_the_search": [{"method": "r²SCAN+rVV10, roughly, in the small cell", "above_the_lowest_eV": 0.0, "net_spin_μB": 0, "structure": "One Ge lies 0.06 Å outwards from a site of Si, with 4 N at 1.83 Å."}, {"method": "r²SCAN+rVV10, roughly, in the small cell", "above_the_lowest_eV": 2.4, "net_spin_μB": 0, "structure": "One Ge lies 1.58 Å outwards from a site of Si, with 3 N at 1.99 Å. From it, that site's other neighbours are 1 N at 3.47 Å."}], "run_times": ["r²SCAN+rVV10 single point in our DFT code (112 atoms): 21 s on 4 vCPUs (AMD EPYC).", "r²SCAN+rVV10 rough relaxations of the search, up to eight in turn, in our DFT code, 14 runs (112 atoms): 81 to 1,875 s each on 4 vCPUs (AMD EPYC 9755).", "relaxations with a learned potential, and not DFT (112 atoms): 5 s on one shared H100.", "r²SCAN+rVV10 single point in our DFT code, 4 runs (252 atoms): 46 to 162 s each on 16 vCPUs (AMD EPYC, AMD EPYC 9755, Intel Xeon Platinum 8375C).", "r²SCAN+rVV10 relaxation in our DFT code, 10 runs (252 atoms): 139 to 477 s each on 16 vCPUs (AMD EPYC 9755, Intel Xeon 6975P-C).", "HSE06 single point in our DFT code (252 atoms): 15 s on one H200.", "HSE06 relaxation in our DFT code, 4 runs (252 atoms): 15 to 22 s each on one H100.", "HSE06 search for a lower electronic state in our DFT code, 2 runs (252 atoms): 66 to 70 s each on one H100.", "r²SCAN+rVV10 search for a lower electronic state in our DFT code, 2 runs (252 atoms): 482 to 542 s each on 16 vCPUs (AMD EPYC 9755).", "screened hybrid single point in our DFT code (252 atoms): 31 s on one H200.", "screened hybrid single point with a search for a lower electronic state in our DFT code, 2 runs (252 atoms): 53 to 60 s each on one H100.", "rev-vdW-DF2 single point in our DFT code (252 atoms): 52 s on 16 vCPUs (AMD EPYC).", "rev-vdW-DF2 relaxation with a search for a lower electronic state in our DFT code, 2 runs (252 atoms): 136 to 170 s each on 16 vCPUs (AMD EPYC 9755).", "r²SCAN+rVV10 spin–orbit single point in our DFT code (252 atoms): 25 s on one H200.", "r²SCAN+rVV10 spin–orbit single point with a search for a lower electronic state in our DFT code, 2 runs (252 atoms): 25 to 35 s each on one H100."]}